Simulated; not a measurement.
{"formula": "Y2ScFe9", "space_group": "R-3m", "property": "relaxed structure and formation energy", "method": {"name": "r²SCAN", "program": "dft", "known_error": "On magnetic metals in our tests, it missed measured formation enthalpies by 0.08 eV per atom and volumes by 2% on average. Its competing phases and elements may have used any of our builds. Put on one zero, their energies agreed within 0.13 meV per atom in nine of ten, but about one magnetic run in fifty ended in another state."}, "notes": ["A learned potential took the relaxation's first steps, and DFT finished it. No distortion of lower symmetry was looked for, except any that an order of spins or orbitals brings, so the crystal may be unstable against one.", "The hull is built from a list of measured and predicted phases of these elements, in the same method. Most of those were relaxed by a learned potential and then loosely by DFT, which in a few left the potential's cell as it was.", "In our tests the cohesive energies of 22 transition metals missed by 0.4 eV per atom on average, and a compound carries its elements' errors in proportion.", "The states at the Fermi level are averaged over about 0.1 eV.", "A label such as Fe1 counts that element's sites, in the structure's order.", "Our list of phases has no other structure of this formula, so none was compared.", "r²SCAN puts the magnetic metals Cr, Fe and Co too low in energy beside many of their compounds, so one that has been made can seem unstable, most of all where that element is among its competing phases. In our tests, the formation energies of CoSb, Co₂P, Zr₂Co, HfCo₂, FeGe, FeSi and Cr₃Si lay about 0.1 to 0.2 eV per atom above measured ones, but those of Pt's alloys with Cr or Fe (CrPt₃, FePt, FePt₃ and Fe₃Pt) lay about as far below.", "r²SCAN can give a metal moments that are too large, or that the real one lacks, and can choose the wrong order."], "structure": {"cell": {"a": 5.119, "c": 24.295}, "sites": [["Y", "6c", 0, 0, 0.1412], ["Sc", "3a", 0, 0, 0], ["Fe", "3b", 0, 0, 0.5], ["Fe", "6c", 0, 0, 0.3326], ["Fe", "18h", 0.1676, 0.8324, 0.2537]], "relaxed_in": "r²SCAN", "before_relaxation": {"source": "a calculated one from the Alexandria database", "space_group": "R-3m", "cell": {"a": 5.034, "c": 24.186}, "sites": [["Y", "6c", 0, 0, 0.1408], ["Sc", "3a", 0, 0, 0], ["Fe", "3b", 0, 0, 0.5], ["Fe", "6c", 0, 0, 0.3329], ["Fe", "18h", 0.1666, 0.8334, 0.2531]]}}, "values": {"formation_energy_eV_per_atom": 0.016, "energy_above_hull_meV_per_atom": 70, "cohesive_energy_eV_per_atom": 4.5, "band_gap_eV": 0.0, "states_at_fermi_level_per_eV_per_atom": 0.56, "unenhanced_sommerfeld_coefficient_mJ_per_K2_per_mol_of_atoms": 1.32, "density_g_per_cm3": 6.55, "volume_Å3_per_atom": 15.32, "magnetic_order": "ferrimagnetic", "kind_of_order_is_decided_in_this_method": true, "net_moment_μB_per_formula_unit": 19.36, "dimensions_of_bonding": 3, "is_polar": false, "nearest_neighbours_Å": {"Fe–Fe": 2.43, "Sc–Fe": 2.96, "Y–Fe": 2.96}, "neighbours": {"Y": "12 Fe (6 at 2.96, 3 at 3.02 and 3 at 3.11 Å), 3 Y at 3.20 Å and 1 Sc at 3.43 Å", "Sc": "18 Fe (6 at 2.96 and 12 at 3.21 Å) and 2 Y at 3.43 Å", "Fe1": "6 Fe at 2.57 Å and 6 Y at 3.02 Å [icosahedron]", "Fe2": "9 Fe (3 at 2.43, 3 at 2.44 and 3 at 2.96 Å) and 3 Sc at 2.96 Å", "Fe3": "7 Fe at 2.43 to 2.57 Å, 3 Y (2 at 2.96 and 1 at 3.11 Å) and 2 Sc at 3.21 Å [icosahedron]"}, "lowest_mixture_of_other_formulas": [{"formula": "Y6Fe23", "space_group": "Fm-3m", "share_of_atoms": 0.736, "formation_energy_eV_per_atom": -0.017, "structure_is_from": "the Materials Project"}, {"formula": "ScFe2", "space_group": "Fd-3m", "share_of_atoms": 0.25, "formation_energy_eV_per_atom": -0.164, "structure_is_from": "the Materials Project"}, {"formula": "Y", "share_of_atoms": 0.015}], "energy_above_that_mixture_meV_per_atom": 70}, "notes_on_the_results": {"notes": ["The formation energy is relative to hcp Y (ferromagnetic in r²SCAN, unlike the real metal; the moments lower that metal by about 40 meV per Y atom), hcp Sc (ferromagnetic in r²SCAN, unlike the real metal; the moments lower that metal by about 40 meV per Sc atom) and ferromagnetic bcc Fe."]}, "run_times": {"relaxation_and_ground_state": ["The learned potential PET-OMat, first guess at the structure, which DFT may not use (12 atoms): 8 s on 4 vCPUs (AMD EPYC).", "r²SCAN single point, 2 runs (12 atoms, spin-polarised): 48 s (64 k-points) and 62 s (196 k-points, light settings) on 4 vCPUs (Intel Xeon).", "r²SCAN relaxation, 5 runs (spin-polarised): from 17 s (12 atoms, 242 k-points, 6 steps) to 71 s (24 atoms, 121 k-points, 5 steps) on 16 vCPUs (Intel Xeon), summing to 2.8 min.", "r²SCAN single point, 9 runs (12 atoms, light settings): from 18 s (196 k-points) to 51 s (196 k-points, spin-polarised) on 4 vCPUs (Intel Xeon), summing to 6.0 min.", "r²SCAN single point, 9 runs (spin-polarised): from 12 s (12 atoms, 500 k-points) to 71 s (24 atoms, 256 k-points) on 16 vCPUs (Intel Xeon), summing to 5.2 min.", "r²SCAN single point with band energies (12 atoms, 500 k-points, bands at 150 k-points, spin-polarised): 33 s on 16 vCPUs (Intel Xeon).", "Together these used 2.8 vCPU-hours."]}}